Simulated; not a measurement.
{"material": "La(111) on TiB(210) (FeB structure)", "family": "metal films on borides", "design": {"metal": "La(111)", "substrate": "TiB(210)"}, "interface": "La(111) on TiB(210) (FeB structure)", "metal_structure": "fcc", "model": "A clean film on a clean face, at 0 K. It is strained to a common cell with at least six of its atoms to a layer, and never to a smaller one or a multiple of that, even where the two lattices match, so it usually meets the face at many different sites. The work of adhesion is the work to part them, or twice the metal's surface energy if that is less. The contact angle follows from it by the Young–Dupré equation.", "method": "r²SCAN+rVV10 with PAW at 450 eV, in the DFT code. The learned potential PET-MAD searched for the face's reconstruction and the film's placing, and DFT relaxed the lowest that it found, with the ceramic's lower half held and the film's outer layers rigid. There is no dipole correction. Each material's crystal and surface energy, and an insulator's band edges, were calculated once beforehand, and aren't among this design's timed runs.", "check_against_measurements": {"summary": "The work of adhesion was compared with published wetting, mostly read at second hand (Samsonov 1973, Passerone 2006 and 2007, and others). Nearly all is of liquid drops, whose works were divided by 0.78, the median ratio of the liquids' measured tensions to the calculated surface energies. On 18 pairs, changes were 1.21 J/m² off, against 1.36 for predicting none. All 18 were calculated to wet fully, though 13 were measured at over 90°, perhaps on oxidised faces. Each value is then twice the metal's surface energy, whatever the substrate. With one disputed pair, Cu on TiB₂, the method is no better than predicting no change. The height is unchecked. Those pairs are all on TiB₂, ZrB₂ and HfB₂, so the other borides are unchecked, as are films of Sb, Bi and compounds.", "properties": {"work of adhesion": {"bar": "missed, with an error in a change of 1.21 J/m² where at most 0.45 was allowed, and 55% of signs right where 80% were needed", "least_change_taken_as_resolved": "1.3 J/m²"}}}, "caution": "Some of these results are doubtful; see the notes after them.", "work_of_adhesion_J_per_m2": 1.7, "work_to_part_J_per_m2": 2.76, "work_to_part_before_sides_relax_J_per_m2": 3.06, "work_to_part_by_PET_MAD_J_per_m2": 2.52, "given_back_as_sides_relax_J_per_m2": {"film": 0.23, "ceramic": 0.06}, "contact_angle_degrees": 0, "metal_surface_energy_J_per_m2": 0.85, "ceramic_surface_energy_mean_of_both_faces_J_per_m2": 3.15, "first_layer_above_highest_ceramic_atom_angstrom": 2.25, "first_layer_to_nearest_ceramic_atom": {"La–B": {"least_angstrom": 2.56, "mean_angstrom": 2.79, "film_atoms": 10, "film_atoms_near_the_least": 8, "near_means_within_angstrom": 0.35}, "La–Ti": {"least_angstrom": 2.9, "mean_angstrom": 3.18, "film_atoms": 10, "film_atoms_near_the_least": 7, "near_means_within_angstrom": 0.35}}, "in_the_top_angstrom_of_a_cell_of_the_bare_face": "4 B and 4 Ti", "area_angstrom2": 117.6, "film_principal_strains": [0.0302, -0.0368], "angle_as_laid_between_film_shortest_in_plane_bond_and_face_shortest_repeat_degrees": 13.3, "k_mesh": [3, 2, 1], "crystals": ["TiB is indexed in Pnma, with a = 6.091 Å, b = 3.044 Å, c = 4.550 Å, as DFT relaxed it. It started from the Crystallography Open Database's entry 9008946, which PET-MAD relaxed first."], "structure_relaxed_by_PET_MAD": {"cell_angstrom": [[-8.612, 4.55, 0.0], [-8.612, -9.1, 0.0], [0.0, 0.0, 29.454]], "elements": ["B", "B", "B", "B", "B", "B", "Ti", "Ti", "Ti", "Ti", "Ti", "Ti", "Ti", "Ti", "Ti", "Ti", "Ti", "Ti", "B", "B", "B", "B", "B", "B", "B", "B", "B", "B", "B", "B", "Ti", "Ti", "Ti", "Ti", "Ti", "Ti", "Ti", "Ti", "Ti", "Ti", "Ti", "Ti", "B", "B", "B", "B", "B", "B", "B", "B", "B", "B", "B", "B", "Ti", "Ti", "Ti", "Ti", "Ti", "Ti", "Ti", "Ti", "Ti", "Ti", "Ti", "Ti", "B", "B", "B", "B", "B", "B", "B", "B", "B", "B", "B", "B", "Ti", "Ti", "Ti", "Ti", "Ti", "Ti", "Ti", "Ti", "Ti", "Ti", "Ti", "Ti", "B", "B", "B", "B", "B", "B", "La", "La", "La", "La", "La", "La", "La", "La", "La", "La", "La", "La", "La", "La", "La", "La", "La", "La", "La", "La", "La", "La", "La", "La", "La", "La", "La", "La", "La", "La", "La", "La", "La", "La", "La", "La", "La", "La", "La", "La"], "positions_angstrom": [[-11.131, -2.766, 5.5], [-11.131, -7.316, 5.5], [-11.131, 1.784, 5.5], [-15.437, -4.058, 5.5], [-6.825, 0.492, 5.5], [-6.825, -4.058, 5.5], [-13.141, -3.98, 5.612], [-4.529, 0.57, 5.612], [-4.529, -3.98, 5.612], [-8.835, -2.845, 5.612], [-8.835, -7.394, 5.612], [-8.835, 1.705, 5.612], [-10.568, -0.565, 6.034], [-10.568, -5.115, 6.034], [-1.956, -0.565, 6.034], [-6.262, -6.26, 6.034], [-6.262, 2.84, 6.034], [-6.262, -1.71, 6.034], [-12.479, -1.845, 6.2], [-12.479, -6.395, 6.2], [-3.867, -1.845, 6.2], [-8.173, -4.98, 6.2], [-8.173, 4.12, 6.2], [-8.173, -0.43, 6.2], [-13.329, -2.724, 7.527], [-4.717, 1.826, 7.527], [-4.717, -2.724, 7.527], [-9.023, -4.101, 7.527], [-9.023, -8.651, 7.527], [-9.023, 0.449, 7.527], [-15.293, -3.989, 7.739], [-6.681, 0.561, 7.739], [-6.681, -3.989, 7.739], [-10.987, -2.836, 7.739], [-10.987, -7.386, 7.739], [-10.987, 1.714, 7.739], [-12.69, -0.557, 8.168], [-12.69, -5.107, 8.168], [-4.078, -0.557, 8.168], [-8.384, -6.268, 8.168], [-8.384, 2.832, 8.168], [-8.384, -1.718, 8.168], [-10.354, -0.454, 8.35], [-10.354, -5.004, 8.35], [-1.742, -0.454, 8.35], [-6.048, -6.37, 8.35], [-6.048, 2.729, 8.35], [-6.048, -1.82, 8.35], [-15.466, -2.734, 9.72], [-6.855, 1.826, 9.704], [-6.85, -2.735, 9.706], [-11.164, -4.096, 9.686], [-2.551, 0.45, 9.706], [-11.161, 0.452, 9.684], [-8.823, -3.993, 9.895], [-8.828, -8.542, 9.912], [-8.82, 0.558, 9.885], [-13.137, -2.836, 9.884], [-4.526, 1.709, 9.891], [-4.515, -2.828, 9.898], [-6.218, -5.115, 10.343], [-14.835, -5.103, 10.33], [-6.219, -0.563, 10.339], [-10.528, -1.723, 10.294], [-10.534, -6.274, 10.271], [-1.91, -1.713, 10.339], [-12.496, -0.458, 10.498], [-12.501, -5.001, 10.496], [-3.877, -0.46, 10.541], [-8.172, -6.376, 10.54], [-8.183, 2.737, 10.528], [-8.185, -1.828, 10.52], [-13.307, -4.102, 11.88], [-4.717, 0.45, 11.908], [-4.665, -4.109, 11.902], [-9.04, -2.715, 11.897], [-9.042, -7.236, 11.901], [-8.998, 1.82, 11.88], [-10.96, -3.998, 11.981], [-2.356, 0.567, 12.039], [-10.937, 0.537, 11.95], [-15.28, -2.838, 12.098], [-6.655, 1.742, 12.024], [-6.651, -2.84, 12.019], [-8.335, -5.085, 12.449], [-8.411, 3.992, 12.469], [-8.353, -0.594, 12.41], [-12.687, -1.757, 12.393], [-12.681, -6.274, 12.399], [-4.06, -1.709, 12.467], [-10.397, -1.745, 12.558], [-10.395, -6.256, 12.459], [-1.73, -1.855, 12.637], [-5.985, -5.008, 12.649], [-14.639, -5.024, 12.613], [-6.051, -0.501, 12.656], [-15.603, -5.161, 15.207], [-19.441, -5.526, 15.286], [-20.711, -8.997, 14.643], [-22.014, -3.604, 14.752], [-23.378, -6.595, 15.121], [-15.191, -1.279, 15.251], [-25.877, -3.405, 14.621], [-26.544, -7.39, 14.775], [-18.334, -2.373, 14.805], [-21.315, 0.467, 14.676], [-15.343, -2.957, 18.184], [-18.753, -3.777, 17.866], [-19.804, -7.531, 17.974], [-21.433, -1.182, 17.907], [-22.269, -4.815, 18.304], [-23.317, -8.348, 17.785], [-24.88, -2.116, 17.92], [-25.952, -5.609, 17.98], [-18.122, -0.133, 17.865], [-29.278, -6.61, 17.829], [-12.776, -0.328, 20.934], [-16.22, -1.238, 20.934], [-17.082, -4.878, 20.934], [-18.804, 1.492, 20.934], [-19.665, -2.148, 20.934], [-20.527, -5.788, 20.934], [-22.249, 0.582, 20.934], [-23.11, -3.058, 20.934], [-23.972, -6.698, 20.934], [-26.555, -3.968, 20.934], [-15.646, -3.362, 23.954], [-19.091, -4.272, 23.954], [-19.952, -7.911, 23.954], [-21.675, -1.542, 23.954], [-22.536, -5.182, 23.954], [-14.785, 0.278, 23.954], [-25.12, -2.452, 23.954], [-25.981, -6.092, 23.954], [-18.23, -0.632, 23.954], [-20.814, 2.098, 23.954]]}, "structure_relaxed_by_DFT": {"cell_angstrom": [[-8.612, 4.55, 0.0], [-8.612, -9.1, 0.0], [0.0, 0.0, 29.454]], "elements": ["B", "B", "B", "B", "B", "B", "Ti", "Ti", "Ti", "Ti", "Ti", "Ti", "Ti", "Ti", "Ti", "Ti", "Ti", "Ti", "B", "B", "B", "B", "B", "B", "B", "B", "B", "B", "B", "B", "Ti", "Ti", "Ti", "Ti", "Ti", "Ti", "Ti", "Ti", "Ti", "Ti", "Ti", "Ti", "B", "B", "B", "B", "B", "B", "B", "B", "B", "B", "B", "B", "Ti", "Ti", "Ti", "Ti", "Ti", "Ti", "Ti", "Ti", "Ti", "Ti", "Ti", "Ti", "B", "B", "B", "B", "B", "B", "B", "B", "B", "B", "B", "B", "Ti", "Ti", "Ti", "Ti", "Ti", "Ti", "Ti", "Ti", "Ti", "Ti", "Ti", "Ti", "B", "B", "B", "B", "B", "B", "La", "La", "La", "La", "La", "La", "La", "La", "La", "La", "La", "La", "La", "La", "La", "La", "La", "La", "La", "La", "La", "La", "La", "La", "La", "La", "La", "La", "La", "La", "La", "La", "La", "La", "La", "La", "La", "La", "La", "La"], "positions_angstrom": [[-11.131, -2.766, 5.5], [-11.131, -7.316, 5.5], [-11.131, 1.784, 5.5], [-15.437, -4.058, 5.5], [-6.825, 0.492, 5.5], [-6.825, -4.058, 5.5], [-13.141, -3.98, 5.612], [-4.529, 0.57, 5.612], [-4.529, -3.98, 5.612], [-8.835, -2.845, 5.612], [-8.835, -7.394, 5.612], [-8.835, 1.705, 5.612], [-10.568, -0.565, 6.034], [-10.568, -5.115, 6.034], [-1.956, -0.565, 6.034], [-6.262, -6.26, 6.034], [-6.262, 2.84, 6.034], [-6.262, -1.71, 6.034], [-12.479, -1.845, 6.2], [-12.479, -6.395, 6.2], [-3.867, -1.845, 6.2], [-8.173, -4.98, 6.2], [-8.173, 4.12, 6.2], [-8.173, -0.43, 6.2], [-13.329, -2.724, 7.527], [-4.717, 1.826, 7.527], [-4.717, -2.724, 7.527], [-9.023, -4.101, 7.527], [-9.023, -8.651, 7.527], [-9.023, 0.449, 7.527], [-15.293, -3.989, 7.739], [-6.681, 0.561, 7.739], [-6.681, -3.989, 7.739], [-10.987, -2.836, 7.739], [-10.987, -7.386, 7.739], [-10.987, 1.714, 7.739], [-12.69, -0.557, 8.168], [-12.69, -5.107, 8.168], [-4.078, -0.557, 8.168], [-8.384, -6.268, 8.168], [-8.384, 2.832, 8.168], [-8.384, -1.718, 8.168], [-10.354, -0.454, 8.35], [-10.354, -5.004, 8.35], [-1.742, -0.454, 8.35], [-6.048, -6.37, 8.35], [-6.048, 2.729, 8.35], [-6.048, -1.82, 8.35], [-15.483, -2.725, 9.717], [-6.869, 1.828, 9.703], [-6.864, -2.729, 9.699], [-11.178, -4.107, 9.675], [-2.562, 0.445, 9.701], [-11.173, 0.446, 9.679], [-8.847, -3.99, 9.9], [-8.854, -8.536, 9.932], [-8.85, 0.56, 9.898], [-13.162, -2.841, 9.879], [-4.55, 1.706, 9.888], [-4.544, -2.838, 9.901], [-6.232, -5.108, 10.354], [-14.855, -5.104, 10.353], [-6.239, -0.562, 10.342], [-10.55, -1.73, 10.286], [-10.557, -6.279, 10.268], [-1.924, -1.717, 10.35], [-12.509, -0.456, 10.487], [-12.52, -5.01, 10.488], [-3.892, -0.452, 10.532], [-8.195, -6.362, 10.544], [-8.197, 2.731, 10.54], [-8.202, -1.836, 10.518], [-13.306, -4.111, 11.876], [-4.726, 0.444, 11.903], [-4.668, -4.112, 11.886], [-9.049, -2.714, 11.886], [-9.054, -7.22, 11.898], [-9.002, 1.827, 11.896], [-10.972, -4.006, 11.942], [-2.341, 0.565, 12.02], [-10.951, 0.527, 11.935], [-15.284, -2.829, 12.067], [-6.665, 1.731, 12.024], [-6.649, -2.844, 12.008], [-8.348, -5.06, 12.461], [-8.4, 4.016, 12.487], [-8.348, -0.578, 12.406], [-12.682, -1.765, 12.376], [-12.68, -6.306, 12.391], [-4.048, -1.715, 12.448], [-10.426, -1.754, 12.527], [-10.425, -6.241, 12.461], [-1.751, -1.859, 12.637], [-5.992, -5.019, 12.649], [-14.633, -5.024, 12.625], [-6.068, -0.515, 12.622], [-15.484, -5.275, 15.243], [-19.262, -5.373, 15.24], [-20.777, -8.814, 14.587], [-22.127, -3.688, 14.769], [-23.413, -6.671, 15.06], [-15.178, -1.4, 15.144], [-25.868, -3.368, 14.698], [-26.64, -7.16, 14.823], [-18.275, -2.297, 14.824], [-21.088, 0.409, 14.607], [-15.242, -3.054, 18.057], [-18.711, -3.868, 18.226], [-19.639, -7.627, 17.988], [-21.182, -1.252, 17.892], [-22.159, -4.797, 18.179], [-23.012, -8.429, 18.134], [-24.8, -2.155, 18.118], [-25.569, -5.601, 18.017], [-17.841, -0.168, 17.989], [-29.05, -6.606, 17.938], [-13.755, -1.384, 21.066], [-17.2, -2.294, 21.066], [-18.061, -5.934, 21.066], [-19.783, 0.436, 21.066], [-20.644, -3.204, 21.066], [-21.506, -6.844, 21.066], [-23.228, -0.474, 21.066], [-24.09, -4.114, 21.066], [-24.951, -7.754, 21.066], [-27.534, -5.024, 21.066], [-16.626, -4.418, 24.086], [-20.07, -5.328, 24.086], [-20.932, -8.968, 24.086], [-22.654, -2.598, 24.086], [-23.515, -6.238, 24.086], [-15.764, -0.778, 24.086], [-26.099, -3.508, 24.086], [-26.96, -7.148, 24.086], [-19.209, -1.688, 24.086], [-21.793, 1.042, 24.086]]}, "work_of_adhesion_is_capped": "The calculated work to part is larger than the metal's own work of cohesion, so the work of adhesion is the latter. The work to part is the interface's, and a margin of under about 0.1 J/m² doesn't settle which would break first.", "notes_on_the_results": {"warnings": ["The first layer's atoms have moved sideways against one another by 0.5 Å in rms, so that layer has turned or rearranged under the rest of the film, and the results are for that structure. In PET-MAD this placing takes 2.52 J/m² to part, against a median of 2.51 for all 16."]}, "run_times": ["search of a film's placings with PET-MAD (136 atoms): 90 s on 16 vCPUs (AMD EPYC).", "r²SCAN+rVV10 relaxation of a slab, 5 runs (40 to 136 atoms): 109 to 2,721 s each on 16 vCPUs (AMD EPYC, Intel Xeon)."]}